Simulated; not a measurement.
{"formula": "NaInGa2I4", "space_group": "P2/m", "property": "orbital make-up of the electronic states", "method": {"name": "r²SCAN+rVV10, with Löwdin's projections of the states", "program": "our DFT code", "known_error": "In our tests on 61 crystals, our DFT code and VASP agreed within 0.05 eV on a centre and 1 point on a share nine times in ten, but another choice of orbitals often changes a share by 10 to 60% of itself, and typically moves a centre by 0.1 eV, or by 0.3 for an early metal's d and 0.7 for a metal's p."}, "notes": ["Our DFT code projects the states on free atoms' orbitals, made orthogonal by Löwdin's method, and our own script averages over energy, so counts and shares are approximate.", "A shell's centre is the mean energy of the middle 80% of its filled states, over all its element's atoms, and its marks are the means around their 10% and 90% points. Its count includes its share of the bonds, so a formally empty shell has one too.", "Energies are from the valence-band top, and states are counted down to −17 eV. A shell may have gaps between its marks, so its centre is a mean and needn't be a level. Weight in a distant band can pull a mark far out, and the centre too.", "The shares of the highest filled and the lowest empty state are means over any states that are degenerate with them. Those within 0.3 eV can differ, since a flatter band nearby can outweigh that state.", "The rest of the states lies in shells that aren't named, such as most elements' outer s, or in no orbital, as between the atoms. Most metals' empty p shells aren't projected on, so their neighbours' counts and shares take in part of that weight.", "These states are calculated without spin–orbit coupling, which would split I 5p and In 5p.", "The remaining notes are on the crystal's structure and ground state.", "The gap of a halide in r²SCAN+rVV10 is typically 25 to 35% too narrow, by our tests."], "structure": {"cell": {"a": 8.051, "b": 4.64, "c": 8.13, "beta": 109.22}, "sites": [["Na", "1a", 0, 0, 0], ["In", "1f", 0, 0.5, 0.5], ["Ga", "1e", 0.5, 0.5, 0], ["Ga", "1g", 0.5, 0, 0.5], ["I", "2m", 0.2584, 0, 0.7644], ["I", "2n", 0.25, 0.5, 0.2389]], "relaxed_in": "r²SCAN+rVV10", "starting_structure": "a calculated one from the Alexandria database"}, "values": {"filled_shells": {"In 5s": {"electrons_per_atom": 1.9, "centre_eV": -3.58, "lower_mark_eV": -5.7, "upper_mark_eV": -0.8}, "In 5p": {"electrons_per_atom": 1.1, "centre_eV": null, "lower_mark_eV": null, "upper_mark_eV": -1.8}, "Ga 4s": {"electrons_per_atom": 2.0, "centre_eV": -4.59, "lower_mark_eV": -6.2, "upper_mark_eV": -1.4}, "Ga 4p": {"electrons_per_atom": 1.1, "centre_eV": null, "lower_mark_eV": null, "upper_mark_eV": -2.3}, "I 5p": {"electrons_per_atom": 5.3, "centre_eV": -3.2, "lower_mark_eV": -5.1, "upper_mark_eV": -1.8}}, "shares_within_0.3_eV_of_the_valence_band_top_percent": {"I 5p": 46, "In 5s": 26, "Ga 4s": 20, "Ga 4p": 3, "In 5p": 3, "the rest": 2}, "shares_within_0.3_eV_of_the_conduction_band_bottom_percent": {"Ga 4p": 44, "In 5p": 34, "I 5p": 4, "In 5s": 1, "the rest": 16}, "shares_of_the_highest_filled_state_percent": {"I 5p": 50, "In 5s": 27, "Ga 4s": 22, "the rest": 1}, "shares_of_the_lowest_empty_state_percent": {"In 5p": 42, "Ga 4p": 39, "I 5p": 1, "the rest": 18}}, "ground_state": {"method": "r²SCAN+rVV10", "program": "our DFT code", "energy_above_hull_meV_per_atom": 103, "magnetic_order": "none"}, "notes_on_the_results": {"notes": ["Part of In 5p lies far down, among the s bands, which pull its lower mark down to −13.4 eV, and can pull its centre too, which comes out at −4.79 eV, so neither is given as a value.", "Part of Ga 4p lies far down, among the s bands, which pull its lower mark down to −13.4 eV, and can pull its centre too, which comes out at −4.80 eV, so neither is given as a value."]}, "run_times": {"this_property": ["Our DFT code, r²SCAN+rVV10 single point with density of states (8 atoms, 96 k-points, 768-point k-mesh for the density of states): 58 s on 16 vCPUs (Intel Xeon)."]}}